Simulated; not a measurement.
{"formula": "C14H10Cu2N6O", "space_group": "Pc", "property": "spin–orbit splittings at the band edges", "method": {"name": "r²SCAN with spin–orbit coupling", "program": "dft", "known_error": "In our tests on 11 semiconductors with no atom heavier than tellurium, r²SCAN's split-off energies were typically 5% under the measured ones (in Carrier and Wei, arXiv:cond-mat/0403409), while its gaps are usually too narrow, and its spin splittings have had only one test against measurement (Sakano et al., arXiv:1205.3005)."}, "notes": ["The bands, and so the gap, were made self-consistent with spin–orbit coupling, with no atom moved.", "Coordinates of k are in the reciprocal axes of the conventional cell.", "The remaining notes are on the crystal's structure and ground state.", "r²SCAN binds monovalent Cu in oxides too weakly against divalent Cu and the metal, by about 0.1 eV for each Cu atom in our test against measurement. So it makes Cu₂O unstable against CuO and Cu, though the real one is stable.", "r²SCAN+rVV10 puts Cu's and Ag's filled d levels too high, so such a compound's gap is typically 0.6 to 1.1 eV too narrow, and can close."], "caution": "The crystal's structure or ground state is in some doubt; see the notes after the results.", "structure": {"cell": {"a": 6.581, "b": 8.496, "c": 14.113, "beta": 105.77}, "sites": [["Cu", "2a", 0, 0.1659, 0], ["Cu", "2a", 0.3642, 0.3301, 0.4825], ["C", "2a", 0.237, 0.1415, 0.5016], ["C", "2a", 0.2464, 0.4703, 0.9854], ["C", "2a", 0.4755, 0.3532, 0.7866], ["C", "2a", 0.5464, 0.3605, 0.703], ["C", "2a", 0.5992, 0.1644, 0.1936], ["C", "2a", 0.5929, 0.2706, 0.8678], ["C", "2a", 0.6302, 0.2746, 0.3586], ["C", "2a", 0.6805, 0.1412, 0.1141], ["C", "2a", 0.7201, 0.2466, 0.275], ["C", "2a", 0.7309, 0.2793, 0.7012], ["C", "2a", 0.8085, 0.2691, 0.6146], ["C", "2a", 0.8397, 0.2007, 0.7871], ["C", "2a", 0.9162, 0.3054, 0.2723], ["C", "2a", 0.9817, 0.2815, 0.1882], ["O", "2a", 0.4382, 0.2911, 0.3455], ["N", "2a", 0.1434, 0.026, 0.5057], ["N", "2a", 0.1661, 0.3506, 0.994], ["N", "2a", 0.6855, 0.3, 0.5281], ["N", "2a", 0.7675, 0.2814, 0.4498], ["N", "2a", 0.7745, 0.1974, 0.869], ["N", "2a", 0.8681, 0.1998, 0.1101], ["H", "2a", 0.1309, 0.3282, 0.1822], ["H", "2a", 0.3343, 0.4146, 0.7911], ["H", "2a", 0.4621, 0.4299, 0.6401], ["H", "2a", 0.445, 0.1183, 0.1922], ["H", "2a", 0.5427, 0.2662, 0.9348], ["H", "2a", 0.5927, 0.0737, 0.0509], ["H", "2a", 0.9215, 0.2469, 0.4621], ["H", "2a", 0.9688, 0.2266, 0.6228], ["H", "2a", 0.9859, 0.1382, 0.7907], ["H", "2a", 1.0152, 0.3721, 0.333]], "relaxed_in": "r²SCAN+rVV10", "starting_structure": "a measured one from the Crystallography Open Database"}, "values": {"r²SCAN_gap_without_the_coupling_eV": 1.09, "r²SCAN_gap_with_the_coupling_eV": 1.07, "valence_top_at": "near k = (0.21, 0.42, −0.33)", "conduction_bottom_at": "near k = (0.15, 0, −0.12)", "valence_spin_splitting_meV": 13, "conduction_spin_splitting_meV": 1}, "ground_state": {"method": "r²SCAN+rVV10", "program": "dft", "energy_above_hull_meV_per_atom": 274, "magnetic_order": "none"}, "notes_on_the_results": {"notes": ["Without the coupling, the valence edge at the zone-boundary point k = (0, 0.5, 0) has three levels within 86 meV. With it, the second pair of levels there lies 32 meV lower than the first, and the third 99 meV lower. The closest fit to one threefold level has a split-off energy of 51 meV. That doesn't count as a value, since without the coupling another level lies only 12 meV beyond them, and may be among those pairs.", "Without the coupling, the conduction edge isn't a threefold level that lies clear of the other bands, so it gets no split-off energy.", "Spins at the valence edge: the band's two branches lie 13 meV apart. The edge is a valley away from the k-points at which time reversal makes them meet, so it has no linear coefficient. Of such points the band comes nearest to the edge at the zone-boundary point k = (0, 0.5, 0), 1.2 meV lower, near which its branches part by 2αk, with α of 0.07 eV Å along [0 1 0] and next to nothing across it.", "Spins at the conduction edge: the band's two branches lie within 1 meV of each other. The edge lies 0.140 Å⁻¹ from Γ, where time reversal makes them meet, and 1.5 meV lower than the band there. That is more than the splitting, so the edge has been moved by something else, and no linear coefficient describes it.", "The remaining notes are on the crystal's structure and ground state.", "The crystal's relaxation moved far from the starting structure.", "Its volume ends 6% smaller and its cell's b ends 6% shorter than in the measured structure from which it began."]}, "run_times": {"this_property": ["r²SCAN single point, 2 runs (66 atoms): 14 s (16 k-points) and 35 s (60 k-points) on 16 vCPUs (AMD EPYC).", "r²SCAN single point with band energies, 2 runs (66 atoms, 16 k-points): 51 s (bands at 41 k-points) and 63 s (bands at 63 k-points) on 16 vCPUs (AMD EPYC).", "r²SCAN+SOC single point with band energies (66 atoms, 16 k-points, with a search for the band edges over many further k-points): 3.7 min on 16 vCPUs (AMD EPYC).", "Together these used 1.7 vCPU-hours."]}}